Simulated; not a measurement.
{"formula": "BaZnOTe", "space_group": "P6_3mc", "property": "Seebeck coefficient against doping and temperature", "of": {"carriers": "holes"}, "method": {"name": "Boltzmann equation at a constant relaxation time, on HSE06's bands with spin–orbit coupling, as our own script fitted them to its levels and r²SCAN's", "program": "The DFT code and BoltzTraP2 26.3.1", "known_error": "In our only tests with gaps over 1 eV in r²SCAN, on three oxides and TiCoSb, whose gaps reach 2.2 eV, it fell short of all 14 measured coefficients, typically by a third. Our checks add no k-points between the lines that a note describes, so a value can occasionally be off by several times what they show, above all where many bands cross near an edge, as in a supercell."}, "notes": ["Each mass is that of one parabolic band with as many holes and the same conductivity or Seebeck coefficient.", "The values without an axis are for grains of all orientations side by side.", "While one sign of carrier conducts, the coefficient depends on how the relaxation time changes with energy, and not on its length. The second set of values has scattering in proportion to the density of states, which in doped crystals missed measurements by more, nearly always falling short, and sometimes had the wrong sign.", "The highest power factor is sought among the dopings of 10¹⁷ to 10²¹ per cm³ that give the coefficient the carriers' own sign, and leave the Fermi level within 0.5 eV of the gap.", "Doping only moves the Fermi level in the static crystal's bands, which is crude at 10²¹ per cm³. Phonon drag and polarons are left out, and whether the crystal can be so doped or so heated isn't calculated.", "The remaining notes are on the crystal's structure and ground state.", "The gap of an oxide of Zn, Cd, In or tetravalent Sn in r²SCAN+rVV10 is often half the real one.", "With spin–orbit coupling a gap in r²SCAN+rVV10 is usually too narrow, so it needn't be nearer the real one than the gap without."], "structure": {"cell": {"a": 4.306, "c": 12.624}, "sites": [["Ba", "2b", "1/3", "2/3", 0], ["Zn", "2b", "1/3", "2/3", 0.3008], ["O", "2b", "1/3", "2/3", 0.4503], ["Te", "2a", 0, 0, 0.2207]], "relaxed_in": "r²SCAN+rVV10", "starting_structure": "a calculated one from the Open Quantum Materials Database"}, "values": {"net_doping_per_cm3": [1e+18, 1e+19, 1e+20, 1e+21], "seebeck_coefficient_microvolt_per_K": {"300 K": [390, 203, 72, 21], "600 K": [493, 298, 132, 45], "900 K": [556, 360, 179, 69]}, "seebeck_coefficient_with_scattering_by_density_of_states_microvolt_per_K": {"300 K": [333, 147, 22, -2], "600 K": [423, 229, 66, 3], "900 K": [481, 284, 107, 11]}, "seebeck_coefficient_by_axis_microvolt_per_K": {"a": {"300 K": [390, 203, 73, 21], "600 K": [494, 299, 133, 44], "900 K": [557, 360, 180, 69]}, "c": {"300 K": [387, 198, 50, 38], "600 K": [472, 276, 100, null], "900 K": [527, 331, 149, null]}}, "conductivity_over_relaxation_time_1e18_per_ohm_m_s": {"300 K": [0.086, 0.83, 6.5, 30], "600 K": [0.071, 0.69, 5.8, 30], "900 K": [0.059, 0.58, 5.1, 30]}, "conductivity_over_relaxation_time_by_axis_1e18_per_ohm_m_s": {"a": {"300 K": [0.12, 1.2, 9.3, 44], "600 K": [0.1, 0.99, 8.4, 44], "900 K": [0.085, 0.84, 7.4, 44]}, "c": {"300 K": [0.012, 0.11, 0.77, 2.2], "600 K": [0.0088, 0.085, 0.62, null], "900 K": [0.0065, 0.063, 0.5, null]}}, "fermi_level_below_the_valence_band_top_eV": {"300 K": [-0.05, 0.02, 0.14, 0.46], "600 K": [-0.17, -0.04, 0.12, 0.46], "900 K": [-0.31, -0.13, 0.08, 0.44]}, "conductivity_mass_in_electron_masses": {"300 K": [0.33, 0.34, 0.43, 0.94], "600 K": [0.4, 0.41, 0.48, 0.94], "900 K": [0.48, 0.49, 0.55, 0.94]}, "seebeck_mass_in_electron_masses": {"300 K": [0.45, 0.46, 0.53, 0.71], "600 K": [0.5, 0.5, 0.55, 0.75], "900 K": [0.54, 0.54, 0.57, 0.79]}, "highest_power_factor_over_relaxation_time_1e10_W_per_m_K2_s": {"300 K": 3.8, "600 K": 10, "900 K": 17}, "doping_at_that_power_factor_per_cm3": {"300 K": 3e+19, "600 K": 9e+19, "900 K": 2e+20}, "seebeck_coefficient_at_that_power_factor_microvolt_per_K": {"300 K": 136, "600 K": 141, "900 K": 151}, "gap_of_these_bands_eV": 2.54}, "ground_state": {"method": "r²SCAN+rVV10", "program": "dft", "energy_above_hull_meV_per_atom": 48, "magnetic_order": "none"}, "notes_on_the_results": {"notes": ["The bands are r²SCAN's, corrected by a fit to HSE06's own levels at 42 k-points. Near the edges the fit misses a point that is left out of it by about 2 meV, on average.", "The bands have a gap of 2.54 eV, against a gap of 2.16 eV in r²SCAN with spin–orbit coupling.", "The sums count the calculated bands' states within 1.2 eV of the band edges, with BoltzTraP2's limit on the Fermi function's argument (fd._FD_XMAX) set to 60. For the second set, our script finds the mean squared velocity at each energy in bins of 0.005 meV, on up to eight randomly shifted k-meshes.", "BoltzTraP2 interpolated the bands from 294 k-points that symmetry leaves distinct, and misses further points near the edges by about 1 meV. The crystal's lattice planes lie up to 12.6 Å apart, so each k-point near a band edge was put on a line of 12 across the zone, at right angles to those planes. As a check, the sums were repeated with lines of half as many, and with a Fourier series that is smoother from one line to the next, each time with other random shifts. That changes the given tables of Seebeck coefficients and conductivities by 5% or less, with a coefficient's size taken as at least 86 μV/K and at most 500. Any that it changes by over 5%, or doesn't give, is null, as is an axis's coefficient wherever its conductivity is. So is any mass or power factor that rests on one, or itself changes by over 10%, or whose best doping isn't settled.", "The remaining notes are on the crystal's structure and ground state.", "The crystal's relaxation began in space group Cmc2_1 with 8 atoms in the primitive cell, and ended within 0.03 Å of the higher symmetry of space group P6_3mc.", "Another structure of this formula, one from Alexandria in space group P6_3mc too but with its atoms arranged differently, lies 14 meV per atom below the crystal."]}, "run_times": {"this_property": ["r²SCAN single point, 2 runs (8 atoms): 9 s (42 k-points) and 18 s (225 k-points) on 4 vCPUs (AMD EPYC).", "r²SCAN single point with band energies, 2 runs (8 atoms, 42 k-points): 10 s (bands at 4 k-points) and 23 s (bands at 78 k-points) on 4 vCPUs (AMD EPYC).", "r²SCAN+SOC single point with band energies, 4 runs (8 atoms, 42 k-points): from 5 s (bands at 15 k-points) to 49 s (bands at 48 k-points) on 16 vCPUs, summing to 2.0 min.", "r²SCAN+SOC single point with band energies (8 atoms, 42 k-points, bands at 12 k-points): 52 s on 4 vCPUs (Intel Xeon).", "Gaussian-process model of a hybrid's correction to the bands, 3 runs: 1 s each on 4 vCPUs (AMD EPYC), summing to 3 s.", "HSE06+SOC single point with band energies, 2 runs (8 atoms, 32 k-points, light settings): 3.8 min (bands at 12 k-points) and 6.7 min (bands at 18 k-points) on 16 vCPUs (Intel Xeon).", "r²SCAN+SOC single point with band energies (8 atoms, 42 k-points, bands at 130 k-points): 54 s on 16 vCPUs (Intel Xeon).", "BoltzTraP2, band interpolation and Boltzmann transport, 3 runs (8 atoms, 14 bands): from 32 s to 48 s (both of those: 294 irreducible k-points) on 4 vCPUs (AMD EPYC), summing to 2.0 min.", "Together these used 3.8 vCPU-hours."]}}